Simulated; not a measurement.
{"fragment": "CN", "formula": "CN", "face": "IrSi(011)", "about": "Part of a network of reactions for the thermal atomic layer deposition of IrSi on itself. The slab was cut from the crystal at rev-vdW-DF2's lattice (a = 5.556, b = 3.295, c = 6.265 Å), and is 7.4 Å thick, with its lowest 50% of atoms held and Si outermost. In rev-vdW-DF2 it had the lowest surface energy, by only 1 to 3%, of 38 endings of 9 low-index faces that aren't polar, each in its smallest cell, at chemical potentials midway between those of the film's equilibria with its two neighbouring solids. In rev-vdW-DF2's tests of this slab with Cl, CO and an adatom, a finer k-mesh than the energies' moved an energy of adsorption by up to 0.03 eV (1.6%), and more held layers by 0.07 eV (4.1%), where the percentages are of those energies' mean size.", "method": "Plane-wave PAW DFT. rev-vdW-DF2 made the structures and vibrations, from starts that learned potentials proposed, and r²SCAN+rVV10, optB88-vdW and RPBE are single points on those structures. optB88-vdW is close kin to rev-vdW-DF2, so their agreement shows little, and RPBE has no dispersion, so it binds large fragments too weakly. A star marks what is adsorbed. Each fragment is alone in its cell on a clean face, where a film that grows is crowded and rough. Energies are electronic, with no zero-point energy unless they say so. The slab is Ir48Si48, with its lowest 48 atoms held, in a cell of 1.57 nm² by 22.5 Å, with a dipole correction. Its k-mesh is 2×2 shifted for structures and 2×2 shifted for energies, which are extrapolated from a Gaussian smearing of 0.2 eV. Each energy had a search for lower electronic states. rev-vdW-DF2's also tested for a magnet, and the other methods have spin only where it found one. Free molecules and solids were relaxed in rev-vdW-DF2 too, in cells and meshes of their own, and each method has one cutoff for them and the slab. Atoms count as bonded within 1.22 times the sum of their covalent radii plus 0.1 Å, and hollows of different stacking aren't told apart. Wavenumbers are with the slab held still, so by the reduced mass the stretch of a bond to one of its atoms is too low, by up to about half where that atom is much the lighter.", "search": "The learned potential PET-MAD relaxed 40 starts, which were made by docking it at random sites. It then tried 16 changes to the lowest. Another learned potential relaxed 48 more starts. DFT relaxed 4 of the proposed structures.", "known_errors": ["Against 9 binding energies of H, O and small molecules on Ru, Rh and Ir, derived from measurements, the mean absolute error was 0.33 eV (29% of the mean size) in rev-vdW-DF2, 0.49 (43%) in r²SCAN+rVV10, 0.33 (29%) in optB88-vdW and 0.29 (25%) in RPBE. In rev-vdW-DF2, all of them were too strong. RPBE's error is mostly that of NH₃ and two alkanes, which it binds too weakly or not at all. In rev-vdW-DF2, 7 differences between them of over 0.2 eV (0.61 on average) were 25% off, and 100% had the right sign. So rev-vdW-DF2 missed our pass mark (0.2 eV and 25%, with differences under 50% off and 85% right in sign). Trends between faces are barely tested. No measured case had a halogen, a precursor or a large ligand, or was on Mo or a compound.", "A random 75 early fragments were searched again, about three times as hard and from another seed. In rev-vdW-DF2 that found a state over 0.1 eV lower (3% of a mean formation energy) in 6 of them, by at most 0.8 eV. The larger ones among them had had about 50 to 65 starts on PET-MAD, where later ones have 112."], "formation_energy_eV": {"reaction": "CH4(g) + NH3(g) → CN* + 3.5 H2(g)", "rev-vdW-DF2": 2.37, "r²SCAN+rVV10": 2.66, "optB88-vdW": 2.27, "RPBE": 2.85, "range": "0.58 eV, 23% of their mean size (0.39 eV without RPBE)", "signs": "agree"}, "in_rev-vdW-DF2": {"bonded": "C to 1 Ir; N to 1 Si", "bonds_to_the_slab_Å": {"C1–Ir(s)": [1.95], "N2–Si(s)": [1.91]}, "own_bonds_Å": {"C1–N2": 1.21}, "bader_charge_e": -0.81, "bader_charges_e": {"C1": 0.69, "N2": -1.5}, "work_function_eV": {"clean": 4.95, "with_it": 5.05}, "d_band_centre_of_the_bonded_atoms_when_clean_eV": -2.14, "largest_move_of_a_slab_atom_Å": 0.44, "poses_and_their_eV_above_it_on_the_structures_mesh": [["C to 1 Ir; N to 1 Si", 0.0], ["C to 1 Si", 0.11], ["C to 1 Ir and 1 Si; N to 1 Si", 0.13], ["C to 1 Ir and 1 Si; N to 1 Si", 0.23]], "structure_Å": "C1 0.00 0.00 1.10; N2 -1.10 0.18 1.55; Ir(s) 1.44 -0.34 -0.17; Si(s) -2.36 0.38 0.14"}, "run_times": ["a search for a fragment's poses with the learned potential PET-MAD (98 atoms): 148 s on 16 vCPUs (AMD EPYC).", "relaxations with a learned potential, and not DFT (98 atoms): 7 s on one shared H100.", "rev-vdW-DF2 relaxation of a slab, 5 runs (96 to 98 atoms): 55 to 239 s each on 16 vCPUs (AMD EPYC, Intel Xeon).", "rev-vdW-DF2 single point on a slab, with a search for lower electronic states, 3 runs (96 to 98 atoms): 24 to 242 s each on 16 vCPUs (AMD EPYC).", "r²SCAN+rVV10 single point on a slab, with a search for lower electronic states, 2 runs (96 to 98 atoms): 126 to 222 s each on 16 vCPUs (AMD EPYC, Intel Xeon).", "optB88-vdW single point on a slab, with a search for lower electronic states, 2 runs (96 to 98 atoms): 24 to 108 s each on 16 vCPUs (AMD EPYC, Intel Xeon).", "RPBE single point on a slab, with a search for lower electronic states, 2 runs (96 to 98 atoms): 22 to 44 s each on 16 vCPUs (AMD EPYC, Intel Xeon).", "rev-vdW-DF2 force constants of an adsorbate by finite differences in the DFT code (98 atoms): 264 s on 16 vCPUs (AMD EPYC)."]}